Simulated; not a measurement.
{"formula": "Ni6SiSb", "space_group": "P4/mmm", "property": "relaxed structure and formation energy", "method": {"name": "r²SCAN", "program": "dft", "known_error": "On alloys and other crystals with few anions or none in our tests, it missed measured formation enthalpies by 0.05 eV per atom and volumes by 1.5% on average. Its competing phases and elements may have used any of our builds. Put on one zero, their energies agreed within 0.13 meV per atom in nine of ten, but about one magnetic run in fifty ended in another state."}, "notes": ["A learned potential took the relaxation's first steps, and DFT finished it. No distortion of lower symmetry was looked for, except any that an order of spins or orbitals brings, so the crystal may be unstable against one.", "The values with spin–orbit coupling rest on a further run, with no atom moved. All the others leave it out.", "The hull is built from a list of measured and predicted phases of these elements, in the same method. Most of those were relaxed by a learned potential and then loosely by DFT, which in a few left the potential's cell as it was.", "In our tests the cohesive energies of 22 transition metals missed by 0.4 eV per atom on average, and a compound carries its elements' errors in proportion.", "The states at the Fermi level are averaged over about 0.1 eV.", "A label such as Ni1 counts that element's sites, in the structure's order.", "The formation energy is relative to ferromagnetic fcc Ni, diamond Si and rhombohedral Sb.", "Our list of phases has no other structure of this formula, so none was compared."], "values": {"formation_energy_eV_per_atom": -0.25, "energy_above_hull_meV_per_atom": 32, "cohesive_energy_eV_per_atom": 4.64, "band_gap_eV": 0.0, "states_at_fermi_level_per_eV_per_atom": 0.45, "unenhanced_sommerfeld_coefficient_mJ_per_K2_per_mol_of_atoms": 1.07, "density_g_per_cm3": 9.07, "volume_Å3_per_atom": 11.49, "magnetic_order": "none", "formation_energy_with_spin_orbit_eV_per_atom": -0.248, "band_gap_with_spin_orbit_eV": 0.0, "states_at_fermi_level_with_spin_orbit_per_eV_per_atom": 0.46, "dimensions_of_bonding": 3, "is_polar": false, "nearest_neighbours_Å": {"Ni–Ni": 2.44, "Ni–Si": 2.44, "Ni–Sb": 2.54}, "neighbours": {"Ni1": "8 Ni at 2.44 Å and 4 Si at 2.54 Å [cuboctahedron]", "Ni2": "4 Sb at 2.54 Å and 8 Ni at 2.62 Å [cuboctahedron]", "Ni3": "8 Ni (2 at 2.44, 4 at 2.54 and 2 at 2.62 Å), 2 Si at 2.44 Å and 2 Sb at 2.62 Å [cuboctahedron]", "Si": "12 Ni (8 at 2.44 and 4 at 2.54 Å) [cuboctahedron]", "Sb": "12 Ni (4 at 2.54 and 8 at 2.62 Å) [cuboctahedron]"}, "shortest_distances_of_other_pairs_Å": {"Si–Sb": 3.55, "Si–Si": 3.6, "Sb–Sb": 3.6}, "lowest_mixture_of_other_formulas": [{"formula": "Ni3Si", "space_group": "Pm-3m", "share_of_atoms": 0.5, "formation_energy_eV_per_atom": -0.437, "structure_is_from": "the Materials Project"}, {"formula": "NiSb", "space_group": "P6_3/mmc", "share_of_atoms": 0.25, "formation_energy_eV_per_atom": -0.255, "structure_is_from": "the Materials Project"}, {"formula": "Ni", "share_of_atoms": 0.25}], "energy_above_that_mixture_meV_per_atom": 32}, "structure": {"cell": {"a": 3.595, "c": 7.11}, "sites": [["Ni", "1a", 0, 0, 0], ["Ni", "1b", 0, 0, 0.5], ["Ni", "4i", 0, 0.5, 0.2314], ["Si", "1c", 0.5, 0.5, 0], ["Sb", "1d", 0.5, 0.5, 0.5]], "relaxed_in": "r²SCAN", "before_relaxation": {"source": "a calculated one, made by putting other elements into a structure from the Materials Project or the Crystallography Open Database and relaxing it with the learned potential PET-OMat", "space_group": "P4/mmm", "cell": {"a": 3.632, "c": 7.161}, "sites": [["Ni", "1a", 0, 0, 0], ["Ni", "1b", 0, 0, 0.5], ["Ni", "4i", 0, 0.5, 0.2312], ["Si", "1c", 0.5, 0.5, 0], ["Sb", "1d", 0.5, 0.5, 0.5]]}}, "notes_on_the_results": {"notes": ["The relaxed crystal is itself among the listed phases, one from Alexandria.", "No lower state came from starting with parallel spins."]}, "run_times": {"relaxation_and_ground_state": ["r²SCAN single point, 5 runs (8 atoms): from 4 s (384 k-points, light settings) to 7 s (968 k-points) on 4 vCPUs (AMD EPYC), summing to 29 s.", "r²SCAN relaxation (8 atoms, 400 k-points, 7 steps): 11 s on 4 vCPUs (AMD EPYC).", "r²SCAN single point with band energies (8 atoms, 486 k-points, bands at 234 k-points): 10 s on 4 vCPUs (AMD EPYC).", "r²SCAN single point with density of states (8 atoms, 216 k-points, 1,728-point k-mesh for the density of states): 7 s on 4 vCPUs (AMD EPYC).", "r²SCAN+SOC single point with density of states (8 atoms, 216 k-points, 1,728-point k-mesh for the density of states): 17 s on 16 vCPUs (Intel Xeon).", "Together these used 8.3 vCPU-minutes."]}}